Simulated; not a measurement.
{"formula": "RbAlF4", "space_group": "P4/mmm", "property": "band gap", "method": {"name": "HSE06, without phonons or spin–orbit coupling, but for the values that name the coupling", "program": "dft"}, "notes": ["The remaining notes are on the crystal's structure and ground state.", "A measured crystal that otherwise matches it is reported with a distortion to a lower symmetry, which the calculated one lacks."], "structure": {"cell": {"a": 3.658, "c": 6.267}, "sites": [["Rb", "1a", 0, 0, 0], ["Al", "1d", 0.5, 0.5, 0.5], ["F", "2e", 0, 0.5, 0.5], ["F", "2h", 0.5, 0.5, 0.2186]], "relaxed_in": "r²SCAN", "starting_structure": "a calculated one from the Materials Project"}, "values": {"band_gap_eV": 9.41, "gap_type": "indirect", "valence_top_at": "A", "conduction_bottom_at": "Γ", "least_direct_gap_eV": 9.83, "least_direct_gap_at": "Γ", "band_gap_with_spin_orbit_eV": 9.41}, "ground_state": {"method": "r²SCAN", "program": "dft", "energy_above_hull_meV_per_atom": 0, "band_gap_eV": 8.06, "magnetic_order": "none"}, "notes_on_the_results": {"notes": ["Spin–orbit coupling doesn't change the gap in r²SCAN on this structure, and so is taken not to change HSE06's."], "on_the_method": {"known_error": "In our tests on 19 halides to which it gave over 6 eV, HSE06 was 2 eV narrower than the measured gap on average."}}, "run_times": {"this_property": ["HSE06 single point with band energies (6 atoms, 75 k-points, bands at 5 k-points): 7 s on 16 vCPUs (AMD EPYC).", "r²SCAN+SOC single point with band energies (6 atoms, 100 k-points, with a search for the band edges over many further k-points): 4 s on 16 vCPUs (AMD EPYC).", "Together these used 2.9 vCPU-minutes.", "Of these, the runs added for a study of the band edges with spin–orbit coupling (methods run: r²SCAN+SOC) used 64 vCPU-seconds.", "A calculation may also rest on runs that weren't added for it."]}}